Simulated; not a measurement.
{"formula": "La2MoO6", "space_group": "I4_1/acd", "property": "point defect", "of": {"defect": "N on O's site", "site": ["O", "32g", 0.1667, 0.0816, 0.8398]}, "method": {"name": "r²SCAN supercell at one k-point, searched from several starting structures in PBEsol, relaxed in VASP, given its energies by single points in our DFT code, corrected for its size, and set against HSE06's band edges", "program": "VASP 6.6.1 for the supercells' structures, with our DFT code for their energies, our DFT code for the band edges and the permittivity, and pydefect 0.10.1 for the correction", "known_error": "Twenty-four acceptors' levels were 0.26 eV from measured ones on average, and mostly too deep; formation energies were 0.5 eV off for Schottky and Frenkel pairs, nearly all in halides, and a like calculation of neutral oxygen vacancies was 0.8 eV off. All those tests but the oxygen vacancies' had VASP's energies for the supercells, and not our DFT code's. The cells weren't relaxed again in our DFT code, which would usually change the energies only slightly."}, "notes": ["The remaining notes are on the crystal's structure and ground state.", "In a wide-gap oxide of Ti, V, Nb, Ta, Mo or W, the gap in r²SCAN is typically 0 to 15% below the measured edge of absorption, by our tests."], "caution": "Some of these results are doubtful; see the notes after them.", "values": {"host_band_gap_eV": 4.0, "stable_charges": [3, 2, 1, -1], "further_charges_may_be_stable": true, "transition_levels": [{"charges": "+3/+2", "above_valence_band_eV": null, "below_conduction_band_eV": null}, {"charges": "+2/+1", "above_valence_band_eV": null, "below_conduction_band_eV": null}, {"charges": "+1/-1", "above_valence_band_eV": 1.62, "below_conduction_band_eV": 2.38}], "formation_energy_with_fermi_level_at_valence_band_top_eV": {"+3": null, "+2": 0.36, "+1": null, "-1": 4.38}, "formation_energy_with_fermi_level_in_mid_gap_eV": 2.38, "growth_for_these_energies": {"favours_the_defect": "most", "chemical_potentials_from_elements_at_0_K_eV": {"N": -1.03, "O": -2.94}, "in_equilibrium_with": ["N₂ gas at 1000 K and 1 bar", "solid La₄Mo₂O₁₁ from the Materials Project"]}, "unpaired_electrons": {"+3": null, "+2": 1, "+1": null, "-1": 0}}, "structure": {"origin_choice": 2, "cell": {"a": 5.8, "c": 32.116}, "sites": [["La", "16d", 0, 0.25, 0.0385], ["Mo", "8a", 0, 0.25, 0.375], ["O", "16e", 0.2439, 0, 0.25], ["O", "32g", 0.1667, 0.0816, 0.8398]], "relaxed_in": "r²SCAN", "starting_structure": "a calculated one from the Materials Project"}, "ground_state": {"method": "r²SCAN", "program": "our DFT code", "energy_above_hull_meV_per_atom": 0, "magnetic_order": "none"}, "notes_on_the_results": {"notes": ["Charges from +3 to −1 were calculated, in a supercell of 144 atoms whose images lie 11.6 Å apart. There, at one mean-value k-point, away from Γ, VASP relaxed 17 defect structures with PBEsol, and then, with r²SCAN, the best at each charge that the defect held. A relaxation stops, often at its first step in the second functional, once it is predicted to gain under 4 meV more in the first or 8 meV in the second, and that gain is counted. One that runs out of steps may have up to 50 meV left. The size correction (after Kumagai and Oba) uses a static permittivity of 13.6 to 15.5 by axis. Of two sites it is on the one that is lowest at a charge of −1, by 1.45 eV in PBEsol. Its other charges were started only there, and on another site its levels may differ.", "Aligned by the mean electrostatic potential, HSE06's valence-band top lies 0.62 eV below r²SCAN's, and its conduction-band bottom 0.33 eV above r²SCAN's, whose gap is 3.05 eV with the supercell's settings. Unless it is said below, a deep level stays put while those edges move, so its depth changes by that edge's shift.", "The formation energies and levels are from single points in our DFT code with r²SCAN, at the same k-point, on the structures that VASP relaxed: the perfect cell's and the defect's at charges of +3, +2, +1, 0 and −1, and also as the trapped hole distorts it. The elements' energies are our DFT code's too, as the chemical potentials are. The structures, the spins, the orbitals that decide which states count and the relaxation that follows a capture are VASP's. So are r²SCAN's own gap and band edges above, and the energy by which the perfect crystal traps a carrier, which therefore compares only roughly with the energies here.", "The level (+1/−1) takes more than one electron at once, but there the charge 0 lies 0.02 eV higher with its hole self-trapped (and its self-interaction taken out), so near that a negative U isn't shown.", "At a charge of −1, it has 1 Mo at 1.75 Å, where O had 1 Mo at 1.78 Å. At a charge of +1, it has 1 O at 1.43 Å and 1 Mo at 1.88 Å, where O had 1 Mo at 1.78 Å, and lies 0.6 Å off the site. At a charge of +2, with one unpaired electron and 74% of the atoms' spin on one N and one O, it has 1 O at 1.32 Å, where O had 1 Mo at 1.78 Å (of which 1 Mo is now 2.00 Å away), and lies 0.7 Å off the site, and one O atom has moved 0.7 Å towards the defect's site. At a charge of +3, with two unpaired electrons and 82% of the atoms' spin on one N and one O, it has 1 O at 1.24 Å, where O had 1 Mo at 1.78 Å (of which 1 Mo is now 2.17 Å away), and lies 0.8 Å off the site, and one O atom has moved 0.8 Å towards the defect's site.", "The following capture's numbers are only for information, and aren't settled, since one of its two states is never stable. At a charge of 0 the defect can capture an electron from the conduction-band bottom, which frees 2.40 eV. The atoms then move, by 2.8 amu^½ Å in mass-weighted distance, and give 1.03 eV to phonons, so the emission peaks at 1.36 eV. Of that relaxation, 0.26 eV is the correction for the cell's size, mostly for the ions' polarisation beyond it. The motion and its forces are only those within the cell. By the forces that set off that motion, the phonons' mean energy is 66 meV, and so the Huang–Rhys factor is 16. That makes the band 0.61 eV wide at half its height in the cold, and 0.66 eV at 300 K. The two states' parabolas cross 0.45 eV up, which is the classical barrier to capture without light. Any error in HSE06's gap passes into these energies. This capture is at the level (0/−1), 1.60 eV above the valence-band top and 2.40 eV below the conduction-band bottom. That isn't among the levels above, since the state at a charge of 0 misses being stable by 0.02 eV where it comes nearest. In that state the hole traps itself. 44% of its orbital is on one N, with 30% in all on two O and 12% on one Mo nearby. The N's bond to Mo, of 1.75 Å, lengthens by 0.07 Å, and its 2 bonds to La, of 2.70 Å, lengthen by 0.08 Å. Farther out, two O at 2.69 to 2.82 Å move most, by 0.20 Å.", "With the Fermi level at the valence-band top, the formation energy is 2.77 eV at a charge of 0. By these runs that charge is never stable.", "N₂ and O₂ are taken as no richer than at 1000 K and 1 bar, and all else is at 0 K. With the Fermi level near enough to the valence-band top its energy is below zero, so it would form until it had pushed the Fermi level back.", "By this method, the last hole at a charge of +3 is bound hardly more deeply, if at all, than one that traps itself in the perfect crystal, which gains 0.57 eV with its self-interaction avoided. So it may belong or pass to the host, and that charge may not be stable. The charge +2 came out stable by no more than this method's error, so it may not be stable at all. Each charge's spin was chosen at a k-point that splits degenerate levels, and in PBEsol unless another came close there, so a higher one may be the true one. Only the nearest neighbours are listed, so longer bonds may be left out. In such a compound of Mo, HSE06's gap may be too wide as well as too narrow, and the levels' depths err with it. The edges' error also passes into the formation energies of charged states, and of those with a shallow or localised carrier.", "With two or more holes, this defect may have a lower structure than the search found, since the atoms around it can then bond or move in more ways than were tried. So the values that this is likeliest to change aren't given, and the others are for the structures that were found."]}, "run_times": {"this_property": ["Our DFT code, r²SCAN single point, 8 runs: from 23 s (36 atoms, 25 k-points) to 3.7 min (144 atoms, 1 k-point, spin-polarised, charged cell) on 4 vCPUs, summing to 16 min.", "Our DFT code, HSE06 single point with band energies (36 atoms, 25 k-points, bands at 3 k-points): 5.9 min on 16 vCPUs (AMD EPYC).", "Our DFT code, r²SCAN single point with band energies (36 atoms, 49 k-points, bands at 4 k-points): 15 s on 16 vCPUs (AMD EPYC).", "Our DFT code, r²SCAN single point with band energies (36 atoms, 49 k-points, bands at 14 k-points): 57 s on 4 vCPUs (Intel Xeon).", "Our DFT code, r²SCAN DFPT Γ-point phonons, permittivity and Born charges with their ground state (36 atoms, 25 k-points, further k-points of its own for the field's response): 2.3 min on 16 vCPUs (AMD EPYC).", "pydefect, finite-size charge corrections, 28 runs: 2 to 5 s each on 4 vCPUs, summing to 85 s.", "Its runs, timed or not, include those on the perfect crystal, and any on an element, but not those behind its hull of competing phases."]}}